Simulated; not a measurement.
{"formula": "Ga2SbP", "space_group": "I-42d", "property": "point defect", "of": {"defect": "interstitial H"}, "method": {"name": "HSE06 supercell at one k-point, with the atoms held where r²SCAN left them after a search in PBEsol, and corrected for its size", "program": "VASP 6.6.1, with our DFT code for the band gap and the permittivities, and pydefect 0.10.1 for the correction", "known_error": "Hydrogen's levels were 0.09 eV from measured ones on average in eight semiconductors."}, "notes": ["Charges from +1 to −1 were calculated, in a supercell of 48 atoms whose images lie 10.8 Å apart. There, at one mean-value k-point, away from Γ, VASP relaxed twelve defect structures with PBEsol, and then, with r²SCAN, the best at each charge that the defect held. A relaxation stops, often at its first step in the second functional, once it is predicted to gain under 4 meV more in the first or 8 meV in the second, and that gain is counted. One that runs out of steps may have up to 50 meV left. The size correction (after Kumagai and Oba) uses a static permittivity of 14.0.", "Only its likeliest places were calculated, so a lower one may have been missed. Only the nearest neighbours are listed, so longer bonds may be left out.", "The remaining notes are on the crystal's structure and ground state.", "The gap in r²SCAN is typically 20 to 30% too narrow, by our tests.", "With spin–orbit coupling a gap in r²SCAN is usually too narrow, so it needn't be nearer the real one than the gap without."], "values": {"host_band_gap_eV": 1.6, "stable_charges": [1, -1], "transition_levels": [{"charges": "+1/-1", "above_valence_band_eV": 0.86, "below_conduction_band_eV": 0.73}]}, "structure": {"cell": {"a": 5.795, "c": 11.494}, "sites": [["Ga", "8d", 0.2872, 0.25, 0.125], ["Sb", "4a", 0, 0, 0], ["P", "4b", 0, 0, 0.5]], "relaxed_in": "r²SCAN", "starting_structure": "a calculated one from the Alexandria database"}, "ground_state": {"method": "r²SCAN", "program": "our DFT code", "energy_above_hull_meV_per_atom": 37, "magnetic_order": "none"}, "notes_on_the_results": {"notes": ["VASP then ran HSE06 on three of the defect's structures and on the perfect cell, with the atoms held. Those are the states that were stable in r²SCAN or might become so, and the hybrid hasn't tested any other charge. The valence-band top is the perfect cell's highest level, moved by r²SCAN's step from its k-point to the true top, and the gap of 1.6 eV is HSE06's by our DFT code. These values leave out spin–orbit coupling, which narrows the ground state's gap by 0.10 eV.", "As the Fermi level rises through the gap, the defect's charge goes from +1 to −1. (+1/−1) lies 0.86 eV above the valence-band top and 0.73 eV below the conduction-band bottom. It takes more than one electron at once (negative U), and there the charge 0 lies 0.42 eV higher.", "Counting from the valence-band top, the study from r²SCAN's energies, in the same gap, has (+1/−1) at 0.73 eV.", "At a charge of +1, it has 1 P at 1.41 Å. At a charge of −1, it has 2 Ga at 1.79 to 1.82 Å."]}, "run_times": {"this_property": ["Our DFT code, r²SCAN single point (8 atoms, 75 k-points): 10 s on 4 vCPUs (Intel Xeon Platinum 8259CL).", "Our DFT code, HSE06 single point with band energies (8 atoms, 75 k-points, bands at 3 k-points): 62 s on 16 vCPUs (Intel Xeon).", "Our DFT code, r²SCAN single point with band energies (8 atoms, 5×5×5 k-mesh, bands at 4 k-points): 13 s on 4 vCPUs (Intel Xeon Platinum 8259CL).", "Our DFT code, r²SCAN DFPT Γ-point phonons, permittivity and Born charges with their ground state (8 atoms, 147 k-points, 9×9×9 k-mesh for the density and further k-points of its own for the field's response): 66 s on 16 vCPUs (AMD EPYC).", "pydefect, finite-size charge corrections, 14 runs: 2 to 3 s each on 4 vCPUs, summing to 31 s.", "Its runs, timed or not, include those on the perfect crystal, and the semilocal search for the defect's structures."]}}